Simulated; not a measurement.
{"formula": "Mg3Nb2O8", "space_group": "Cmce", "property": "point defect", "of": {"defect": "interstitial O"}, "method": {"name": "HSE06 supercell at one k-point, with the atoms held where r²SCAN left them after a search in PBEsol, and corrected for its size", "program": "VASP 6.6.1, with our DFT code for the band gap and the permittivities, and pydefect 0.10.1 for the correction"}, "notes": ["Charges from +2 to −2 were calculated, in a supercell of 78 atoms whose images lie 10.5 Å apart. There, at one mean-value k-point, away from Γ, VASP relaxed 18 defect structures with PBEsol, and then, with r²SCAN, the best at each charge that the defect held. A relaxation stops, often at its first step in the second functional, once it is predicted to gain under 4 meV more in the first or 8 meV in the second, and that gain is counted. One that runs out of steps may have up to 50 meV left. The size correction (after Kumagai and Oba) uses a static permittivity of 8.1 to 9.1 by axis.", "Each charge's spin was chosen at a k-point that splits degenerate levels, and in PBEsol unless another came close there, so a higher one may be the true one. Only its likeliest places were calculated, so a lower one may have been missed. Only the nearest neighbours are listed, so longer bonds may be left out.", "In such a compound of Nb, HSE06's gap may be too wide as well as too narrow, and the levels' depths err with it.", "The remaining notes are on the crystal's structure and ground state.", "In a wide-gap oxide of Ti, V, Nb, Ta, Mo or W, the gap in r²SCAN is typically 0 to 15% below the measured edge of absorption, by our tests."], "caution": "Some of these results are doubtful; see the notes after them.", "values": {"host_band_gap_eV": 6.11, "stable_charges": [2, 1, 0, -2], "further_charges_may_be_stable": true, "transition_levels": [{"charges": "+2/+1", "above_valence_band_eV": 0.76, "below_conduction_band_eV": 5.35}, {"charges": "+1/0", "above_valence_band_eV": 2.29, "below_conduction_band_eV": 3.82}, {"charges": "0/-2", "above_valence_band_eV": 3.14, "below_conduction_band_eV": 2.97}]}, "structure": {"cell": {"a": 6.124, "b": 11.861, "c": 8.574}, "sites": [["Mg", "4a", 0, 0, 0], ["Mg", "8e", 0.25, 0.1305, 0.25], ["Nb", "8f", 0, 0.1246, 0.6176], ["O", "8f", 0, 0.0012, 0.2423], ["O", "8f", 0, 0.2434, 0.2322], ["O", "16g", 0.2418, 0.1162, 0.4917]], "relaxed_in": "r²SCAN", "starting_structure": "a guess, made by putting other elements into another crystal's structure, and relaxing or resizing it with learned potentials"}, "ground_state": {"method": "r²SCAN", "program": "our DFT code", "energy_above_hull_meV_per_atom": 46, "magnetic_order": "none"}, "notes_on_the_results": {"notes": ["VASP then ran HSE06 on five of the defect's structures and on the perfect cell, with the atoms held. Those are the states that were stable in r²SCAN or might become so, and the hybrid hasn't tested any other charge. The valence-band top is the perfect cell's highest level, moved by r²SCAN's step from its k-point to the true top, and the gap of 6.1 eV is HSE06's by our DFT code.", "As the Fermi level rises through the gap, the defect's charge goes from +2 to +1, then 0, then −2. (+2/+1) lies 0.76 eV above the valence-band top and 5.35 eV below the conduction-band bottom. (+1/0) lies 2.29 eV above the valence-band top and 3.82 eV below the conduction-band bottom. (0/−2) lies 3.14 eV above the valence-band top and 2.97 eV below the conduction-band bottom. It takes more than one electron at once, but there the charge −1 lies 0.10 eV higher, so near that a negative U isn't shown.", "Counting from the valence-band top, the study from r²SCAN's energies, in the same gap, has (+2/+1) at 0.86 eV; (+1/0) at 2.29 eV; (0/−1) at 3.03 eV; (−1/−2) at 3.20 eV.", "At a charge of −2, it has 1 Mg at 1.93 Å and 2 Nb at 2.09 to 2.16 Å, and 2 O atoms have moved 1.0 to 1.2 Å away from it. At a charge of 0, it has 1 O at 1.53 Å. At a charge of +1, with one unpaired electron and 63% of the atoms' spin on one O, it has 1 O at 1.36 Å, and one Nb atom has moved 1.3 Å away from it. At a charge of +2, with two unpaired electrons and 78% of the atoms' spin on two O, it has 1 O at 1.26 Å, and one Nb atom has moved 1.5 Å away from it.", "At a charge of +2, HSE06 leaves a force of 1.7 eV/Å, net of any in the perfect cell, on an atom, so that state might gain up to some tenths of an eV by relaxing."], "on_the_method": {"known_error": "This sort of defect wasn't checked systematically, but donors' levels deeper than 0.1 eV were 0.3 eV from measured ones on average, and anion vacancies' 0.5 eV."}}, "run_times": {"this_property": ["Our DFT code, r²SCAN single point (26 atoms, 45 k-points): 11 s on 4 vCPUs (Intel Xeon).", "Our DFT code, HSE06 single point with band energies (26 atoms, 3×3×3 k-mesh, bands at 4 k-points): 2.0 min on 16 vCPUs (Intel Xeon).", "Our DFT code, r²SCAN single point with band energies (26 atoms, 90 k-points, bands at 4 k-points): 23 s on 4 vCPUs (Intel Xeon).", "Our DFT code, r²SCAN DFPT Γ-point phonons, permittivity and Born charges with their ground state (26 atoms, 45 k-points, further k-points of its own for the field's response): 55 s on 16 vCPUs (AMD EPYC).", "pydefect, finite-size charge corrections, 21 runs: 2 to 3 s each on 4 vCPUs, summing to 45 s.", "Its runs, timed or not, include those on the perfect crystal, and the semilocal search for the defect's structures."]}}